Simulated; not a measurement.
{"formula": "Sr2Bi2O2Se3", "space_group": "C2/m", "property": "point defect", "of": {"defect": "Sr vacancy"}, "method": {"name": "DD-RSH-CAM supercell at one k-point, with the atoms held where r²SCAN left them after a search in PBEsol, and corrected for its size", "program": "VASP 6.6.1, with our DFT code for the band gap and the permittivities, and pydefect 0.10.1 for the correction", "known_error": "This sort of defect wasn't checked systematically, but donors' levels deeper than 0.1 eV were 0.4 eV from measured ones on average, and anion vacancies' 0.2 eV."}, "notes": ["Charges from +2 to −2 were calculated, in a supercell of 54 atoms whose images lie 10.2 Å apart. There, at one mean-value k-point, away from Γ, VASP relaxed 30 defect structures with PBEsol, and then, with r²SCAN, the best at each charge that the defect held. A relaxation stops, often at its first step in the second functional, once it is predicted to gain under 4 meV more in the first or 8 meV in the second, and that gain is counted. One that runs out of steps may have up to 50 meV left. The size correction (after Kumagai and Oba) uses a static permittivity of 12 to 83 by axis.", "Only the nearest neighbours are listed, so longer bonds may be left out.", "In our tests on nine oxides of Zn, Cd or main-group metals, DD-RSH-CAM's gap was always wider than the measured one, by 0.7 eV on average. So this gap may be too wide, and levels may lie nearer one edge or both than is given.", "The remaining notes are on the crystal's structure and ground state.", "Without spin–orbit coupling, the gap in r²SCAN of a compound of Pb, Bi or Po can be far wider than the real one, as it is in PbTe and Bi₂Te₃.", "With spin–orbit coupling a gap in r²SCAN is usually too narrow, so it needn't be nearer the real one than the gap without."], "caution": "Some of these results are doubtful; see the notes after them.", "structure": {"cell": {"a": 13.566, "b": 4.101, "c": 9.581, "beta": 123.17}, "sites": [["Sr", "4i", 0.1069, 0, 0.3977], ["Bi", "4i", 0.3086, 0, 0.8624], ["O", "4i", 0.3126, 0, 0.6479], ["Se", "2a", 0, 0, 0], ["Se", "4i", 0.3714, 0, 0.2858]], "relaxed_in": "r²SCAN", "starting_structure": "a measured one from the Crystallography Open Database"}, "values": {"host_band_gap_eV": 1.8, "further_charges_may_be_stable": true}, "ground_state": {"method": "r²SCAN", "program": "our DFT code", "energy_above_hull_meV_per_atom": 0, "magnetic_order": "none"}, "notes_on_the_results": {"notes": ["VASP then ran DD-RSH-CAM on three of the defect's structures and on the perfect cell, with the atoms held. Those are the states that were stable in r²SCAN or might become so, and the hybrid hasn't tested any other charge. The valence-band top is the perfect cell's highest level, moved by r²SCAN's step from its k-point to the true top, and the gap of 1.8 eV is DD-RSH-CAM's by our DFT code. These values leave out spin–orbit coupling, which narrows the ground state's gap by 0.45 eV. DD-RSH-CAM's share of exact exchange falls from 100% at short range to 12% at long range, which is the inverse of the crystal's electronic permittivity, and is half way between at 0.4 Å.", "As the Fermi level rises through the gap, the defect's charge goes from +2 to 0, then −2. (+2/0) lies 0.15 eV above the valence-band top and 1.65 eV below the conduction-band bottom. It takes more than one electron at once, and there the charge +1 lies at most 0.15 eV higher (which is what a free hole adds to the charge of 0), so the size of any negative U isn't known. (0/−2) lies 0.37 eV above the valence-band top and 1.43 eV below the conduction-band bottom. It takes more than one electron at once (negative U), and there the charge −1 lies 0.35 eV higher by a hydrogen-like estimate.", "Counting from the valence-band top, the study from r²SCAN's energies, in HSE06's gap of 1.7 eV, has (0/−2) at 0.07 eV. That puts (0/−2) 1.62 eV below HSE06's conduction-band bottom.", "At a charge of −2, its 3 nearest O (at first 2.48 Å away) move about 0.25 Å outwards. At a charge of 0, its 3 nearest O (at first 2.48 Å away) move by 0.1 to 0.3 Å outwards, and two Se have formed a bond of 2.46 Å. At a charge of +2, one Se atom nearby moves 2.5 Å, into the empty site, and then has 2 O at 1.82 Å.", "At a charge of +2, DD-RSH-CAM leaves a force of 1.1 eV/Å, net of any in the perfect cell, on an atom, so that state might gain up to some tenths of an eV by relaxing.", "At a charge of +2 at least one starting structure didn't settle, or rearranged the whole cell, and is left out. At a charge of 0 or above, the vacancy's holes can bond the anions around it in many ways. So further starting structures brought those anions together, or moved one towards the empty site. The most promising new structures, if any, were also relaxed in r²SCAN, and count where it finds them clearly lower. A still lower one isn't ruled out. That near the valence-band top, and at so high a charge, (+2/0) may not lie in the gap at all, given the error of the correction for the cell's size.", "The remaining notes are on the crystal's structure and ground state.", "The crystal's relaxation began in space group P2_1/c with 18 atoms in the primitive cell, and ended within 0.03 Å of the higher symmetry of space group C2/m."]}, "run_times": {"this_property": ["Our DFT code, r²SCAN DFPT permittivity and Born charges with their ground state (9 atoms, 81 k-points, 375-point k-mesh for the density and further k-points of its own for the field's response): 2.3 min on 16 vCPUs (AMD EPYC).", "Our DFT code, RPA@r²SCAN dielectric matrix at one q-point with its ground state (9 atoms, 3 k-points, 931 empty bands, 150 eV screening cutoff): 18 s on 16 vCPUs (AMD EPYC).", "Our DFT code, DD-RSH-CAM single point (9 atoms, 81 k-points): 2.2 min on 16 vCPUs (AMD EPYC).", "Our DFT code, DD-RSH-CAM's screened stand-in single point with band energies (9 atoms, 81 k-points, bands at 5 k-points): 2.6 min on 16 vCPUs (AMD EPYC).", "Our DFT code, r²SCAN single point (9 atoms, 48 k-points): 8 s on 4 vCPUs (AMD EPYC).", "Our DFT code, HSE06 single point with band energies (9 atoms, 81 k-points, bands at 5 k-points): 2.6 min on 16 vCPUs (AMD EPYC).", "Our DFT code, r²SCAN single point with band energies (9 atoms, 108 k-points, bands at 4 k-points): 24 s on 4 vCPUs (AMD EPYC).", "Our DFT code, r²SCAN DFPT Γ-point phonons, permittivity and Born charges with their ground state (9 atoms, 81 k-points, 375-point k-mesh for the density and further k-points of its own for the field's response): 1.9 min on 16 vCPUs (AMD EPYC).", "pydefect, finite-size charge corrections, 28 runs: 2 to 9 s each on 4 vCPUs (AMD EPYC), summing to 1.7 min.", "Its runs, timed or not, include those on the perfect crystal, and the semilocal search for the defect's structures."]}}